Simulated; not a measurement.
{"formula": "NbCoB", "space_group": "Pnma", "property": "a calculation that gave no result", "of": {"calculation": "magnetocrystalline anisotropy", "settings": {"functional": "r2SCAN", "self-consistent": false}}, "method": {"name": "magnetocrystalline anisotropy, for the crystal as relaxed in r²SCAN", "program": "dft"}, "notes": ["The remaining notes are on the crystal's structure and ground state.", "r²SCAN puts the magnetic metals Cr, Fe and Co too low in energy beside many of their compounds, so one that has been made can seem unstable, most of all where that element is among its competing phases."], "caution": "The crystal's structure or ground state is in some doubt; see the notes after the results.", "structure": {"cell": {"a": 5.809, "b": 3.331, "c": 6.728}, "sites": [["Nb", "4c", 0.023, 0.25, 0.1821], ["Co", "4c", 0.1428, 0.25, 0.5602], ["B", "4c", 0.2752, 0.25, 0.8819]], "relaxed_in": "r²SCAN", "starting_structure": "a calculated one from the Open Quantum Materials Database"}, "ground_state": {"method": "r²SCAN", "program": "dft", "energy_above_hull_meV_per_atom": 47, "magnetic_order": "ferromagnetic", "kind_of_order_is_decided_in_this_method": false}, "notes_on_the_results": {"notes": ["The anisotropy is not settled, since the spins' response to spin–orbit coupling comes out unstable. An unstable response may be the method's fault, or the calculated collinear order may be no minimum.", "The remaining notes are on the crystal's structure and ground state.", "Another structure of this formula, one built by analogy with a form of NbFeB, in space group P-62m, lies 38 meV per atom below the crystal.", "The magnetic order is undecided, since the lowest states are too close to rank with confidence. DFT often gives a metal weak moments that the real one lacks, so this one's may not be real."]}, "run_times": {"this_calculation": ["r²SCAN single point with force-theorem magnetic anisotropy, stopped by an error, 3 runs (12 atoms, 378 k-points, spin-polarised): 66 s to 2.4 min each on 16 vCPUs (Intel Xeon), summing to 4.9 min."]}}